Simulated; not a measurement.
{"formula": "Cu2ZnSiTe2Se2", "space_group": "Fmm2", "property": "electric field gradients and quadrupole couplings", "method": {"name": "r²SCAN", "program": "dft", "known_error": "In our tests on 74 crystals, 83 quadrupole couplings of various elements lay typically 10% from the measured ones, and within 25% four times in five, though small ones can be far off."}, "notes": ["The gradients are for atoms at rest. Vzz is the tensor's principal value of largest size. A coupling is the size of eQVzz/h, for the isotope's tabulated quadrupole moment Q (Stone, IAEA, INDC(NDS)-0833, 2021).", "Spin–orbit coupling is left out, which can move the gradients at and beside Te. In our tests it moved some heavy elements' by next to nothing, and Bi's in Bi₂Se₃ by over half.", "The remaining notes are on the crystal's structure and ground state.", "The ground state's two gaps alone don't show whether spin–orbit coupling has inverted the bands.", "r²SCAN puts Cu's and Ag's filled d levels too high, so such a compound's gap is typically 0.6 to 1.1 eV too narrow, and can close."], "caution": "Some of these results are doubtful; see the notes after them.", "values": {"sites": {"Cu": {"Vzz_1e21_V_per_m2": -1.14, "asymmetry": 0.97, "Vzz_axis": "along c", "isotope": "63Cu", "quadrupole_coupling_size_MHz": 6.04, "highest_NQR_line_MHz": 3.46}, "Zn": {"Vzz_1e21_V_per_m2": 2.27, "asymmetry": 0.79, "isotope": "67Zn", "quadrupole_coupling_size_MHz": 6.71, "highest_NQR_line_MHz": 1.84}, "Si": {"Vzz_1e21_V_per_m2": -0.59, "asymmetry": 0.11}, "Te": {"Vzz_1e21_V_per_m2": 40.7, "asymmetry": 0.68}, "Se": {"Vzz_1e21_V_per_m2": 24.6, "asymmetry": 0.2}}}, "structure": {"cell": {"a": 8.094, "b": 8.215, "c": 11.456}, "sites": [["Cu", "8b", 0.25, 0.25, 0], ["Zn", "4a", 0, 0, 0.2297], ["Si", "4a", 0, 0, 0.7298], ["Te", "8c", 0, 0.2421, 0.8653], ["Se", "8d", 0.2351, 0, 0.6103]], "relaxed_in": "r²SCAN", "starting_structure": "a calculated one from the Open Quantum Materials Database"}, "ground_state": {"method": "r²SCAN", "program": "dft", "energy_above_hull_meV_per_atom": 48, "magnetic_order": "none"}, "notes_on_the_results": {"notes": ["By Löwdin's projections, Cu's d orbitals hold 9.84 electrons, and dxy + dx²−y² − (dxz + dyz)/2 − dz² is −0.02, with z along the axis of Vzz. These counts move charge from anions to cations, so they compare only between sites with like neighbours, and to about 0.03 electron. A positive imbalance makes Vzz more positive, but uneven p orbitals, which aren't counted, often outweigh it.", "Where the asymmetry is near 1, Vzz's sign and axis say little."]}, "run_times": {"this_property": ["r²SCAN single point with electric field gradients (8 atoms, 200 k-points): 15 s on 4 vCPUs (AMD EPYC).", "r²SCAN single point (8 atoms, 200 k-points): 25 s on 4 vCPUs (AMD EPYC).", "Together these used 2.7 vCPU-minutes."]}}